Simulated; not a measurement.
{"formula": "Ca2MgGaN", "space_group": "P4/mmm", "property": "magnetic moments under pressure", "method": {"name": "r²SCAN, from cells of slightly less and more volume with the shape and atoms relaxed, at 0 K", "program": "dft", "known_error": "In our tests of r²SCAN on three strongly magnetic metals, the net moment's fall with pressure was within 12% of the measured one in two of them, but three times too small in YFe₂, and in 29 crystals whose d ln m/d ln V was 1 or more, another meta-GGA found no magnetic order in half, and typically differed by a factor of two in the rest."}, "caution": "The crystal's structure or ground state is in some doubt; see the notes after the results.", "values": {"log_moment_slope_with_log_volume": 0.26, "hydrostatic_bulk_modulus_GPa": 60.0}, "structure": {"cell": {"a": 4.931, "c": 4.172}, "sites": [["Ca", "2e", 0, 0.5, 0.5], ["Mg", "1a", 0, 0, 0], ["Ga", "1c", 0.5, 0.5, 0], ["N", "1b", 0, 0, 0.5]], "relaxed_in": "r²SCAN", "starting_structure": "a calculated one from the Alexandria database"}, "ground_state": {"method": "r²SCAN", "program": "dft", "energy_above_hull_meV_per_atom": 101, "magnetic_order": "antiferromagnetic"}, "notes_on_the_results": {"notes": ["With 2% less and more volume (steps of 0.02 in ln V), and the shape and atoms relaxed, in the same magnetic order, the pressure changes by +1.25 and −1.15 GPa, which is a bulk modulus of 60.0 GPa. Each 1% of volume changes a by 0.38% and c by 0.25%.", "The integral of the spin density's size, which is 0.13 μB per atom, changes by −0.47% when squeezed and by +0.55% when stretched, so d ln m/d ln V is 0.26.", "The remaining notes are on the crystal's structure and ground state.", "Only some starts reach its moments, and DFT often gives such a metal moments that the real one lacks, so this one's may not be real."]}, "run_times": {"this_property": ["r²SCAN relaxation in a fixed cell, 5 runs (10 atoms, 392 k-points, spin-polarised, 1 step): 11 to 25 s each on 16 vCPUs (Intel Xeon), summing to 1.8 min."]}}